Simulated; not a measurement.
{"formula": "AgI2Br", "space_group": "P2_1/c", "property": "Bader charges", "method": {"name": "r²SCAN+rVV10, with Bader's analysis of the density", "program": "our DFT code", "known_error": "In our tests on over 100 crystals, our DFT code's and VASP's mean charges of an element differed by 0.01 e in the median, and by about 0.3 e at most, in perchlorates, where our DFT code's match a calculation with all the electrons."}, "notes": ["Sites are numbered by element in the order of the structure's list, and are given only where an element's atoms differ by 0.05 e or more.", "A Bader charge is not an oxidation state: in a salt it's usually smaller, and in an alloy it also counts how the atoms share the space.", "Our own script averages the atoms' charges, and gives any maximum of the density on a bond between two like atoms of a non-metal or metalloid to those atoms.", "The values leave out spin–orbit coupling.", "The remaining notes are on the crystal's structure and ground state.", "With spin–orbit coupling a gap in r²SCAN+rVV10 is usually too narrow, so it needn't be nearer the real one than the gap without."], "caution": "The crystal's structure or ground state is in some doubt; see the notes after the results.", "values": {"mean_charges_e": {"Ag": 0.44, "I": 0.0, "Br": -0.44}, "charges_of_unlike_sites_e": {"I1": -0.1, "I2": 0.1}, "mean_basin_volumes_Å3": {"Ag": 21.7, "I": 39.3, "Br": 33.6}}, "structure": {"cell": {"a": 8.272, "b": 4.442, "c": 15.819, "beta": 112.95}, "sites": [["Ag", "4e", 0.2005, 0.1359, 0.2399], ["I", "4e", 0.2403, -0.0241, 0.6072], ["I", "4e", 0.4389, 0.7377, 0.8792], ["Br", "4e", 0.1241, 0.0519, 0.8722]], "relaxed_in": "r²SCAN+rVV10", "starting_structure": "a calculated one from the Alexandria database"}, "ground_state": {"method": "r²SCAN+rVV10", "program": "our DFT code", "energy_above_hull_meV_per_atom": 43, "magnetic_order": "none"}, "notes_on_the_results": {"notes": ["The remaining notes are on the crystal's structure and ground state.", "At its size, the gap in r²SCAN+rVV10 is typically 20 to 40% too narrow, by our tests, and can be under half the real one."]}, "run_times": {"this_property": ["Our DFT code, r²SCAN+rVV10 single point with Bader charges (16 atoms, 84 k-points): 18 s on 16 vCPUs (Intel Xeon)."]}}